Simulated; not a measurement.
{"formula": "Sc6As5Te", "space_group": "C2/m", "property": "surface energy and work function", "of": {"face": "(1 0 -1)", "termination": "Sc, with Sc4As5Te at 0.12 Å beneath it as cut"}, "method": {"name": "r²SCAN on a slab", "program": "dft", "known_error": "In our r²SCAN tests, work functions were 0.2 eV too low on average and up to 0.7 (37 faces of 16 crystals), and five elements' mean surface energies within 21% of measurement; compounds' are untested."}, "notes": ["The surface stress is rough: in our test on one face of a metal, it went from 0.8 to 1.9 N/m with the mesh and the thickness.", "The cut breaks 10.9 Sc–As (2.65 to 2.80 Å) and 2.2 Sc–Te (2.90 Å) bonds per nm², for the two new faces together.", "The slab is bare and stoichiometric. A learned potential (PET-OMat) chose its cut and starting positions, from which r²SCAN relaxed it. A reconstruction may have been missed, and no other thickness was tried.", "The values leave out spin–orbit coupling."], "values": {"surface_energy_J_per_m2": 0.65, "work_function_eV": 3.85, "tensile_surface_stress_averaged_over_directions_N_per_m": 1.7, "outer_atoms_move_out_from_slab_middle_A": {"Sc": -0.17}}, "structure": {"cell": {"a": 6.796, "b": 11.75, "c": 6.787, "beta": 109.54}, "sites": [["Sc", "4i", 0.2351, 0, 0.7575], ["Sc", "8j", 0.2376, 0.1755, 0.2404], ["As", "2a", 0, 0, 0], ["As", "4g", 0, 0.3384, 0], ["As", "4h", 0, 0.1674, 0.5], ["Te", "2d", 0, 0.5, 0.5]], "relaxed_in": "r²SCAN", "starting_structure": "a calculated one from the Alexandria database", "slab": {"atoms": 48, "thickness_A": 11.1, "surface_cell": {"a": 7.84, "b": 11.75, "gamma": 90.0}}}, "ground_state": {"method": "r²SCAN", "program": "dft", "energy_above_hull_meV_per_atom": 14, "magnetic_order": "none"}, "run_times": {"this_property": ["The learned potential PET-OMat, first guess at the structure, which DFT may not use (12 atoms): 11 s on 4 vCPUs (AMD EPYC).", "The learned potential PET-OMat, screening and relaxations of candidate slabs, 3 runs (at most 112 atoms): from 43 s (1 face) to 4.3 min (17 faces) on 16 vCPUs (AMD EPYC), summing to 5.8 min.", "r²SCAN relaxation in a fixed cell, 3 runs (cell with vacuum): from 45 s to 72 s (both of those: 48 atoms, 20 k-points, 4 steps) on 16 vCPUs (AMD EPYC), summing to 2.8 min.", "r²SCAN single point, 3 runs: from 3.1 min to 10 min (both of those: 12 atoms, 840 k-points) on 4 vCPUs (Intel Xeon), summing to 20 min.", "r²SCAN single point, 3 runs: from 44 s (12 atoms, 768 k-points) to 68 s (48 atoms, 35 k-points, cell with vacuum) on 16 vCPUs, summing to 2.6 min.", "Together these used 4.3 vCPU-hours.", "These runs were for 3 cuts of its faces together."]}}